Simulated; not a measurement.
{"formula": "Ti3MoN4", "space_group": "Pm-3m", "property": "Raman spectrum", "method": {"name": "harmonic modes at Γ, from force constants by perturbation theory in r²SCAN", "program": "Our DFT code, with our own scripts for the modes and their symmetries", "known_error": "In our tests on 8 metals, half of 23 measured Raman lines were met within 2.1%, but three were 13 to 15% off; none of those crystals had an imaginary mode at Γ."}, "notes": ["The k-points can move a metal's low modes far: in our tests a denser mesh raised one by half in one metal, and made a large imaginary one real in another."], "caution": "Some of these results are doubtful; see the notes after them.", "structure": {"cell": {"a": 4.254}, "sites": [["Ti", "3c", 0, 0.5, 0.5], ["Mo", "1a", 0, 0, 0], ["N", "1b", 0.5, 0.5, 0.5], ["N", "3d", 0.5, 0, 0]], "relaxed_in": "r²SCAN", "starting_structure": "an ordered model of a disordered alloy, made by putting other elements into a structure from the Materials Project or the Crystallography Open Database and relaxing it with the learned potential PET-OMat"}, "values": {"lines_allowed_by_symmetry": 0, "strongest_line_cm-1": null, "strongest_line_percent_of_area": null, "strongest_line_efficiency_1e-9_per_cm_per_sr": null, "total_efficiency_1e-9_per_cm_per_sr": null, "lines": [], "optical_modes_by_where_symmetry_allows_them": {"infrared": "5T1u", "neither Raman nor infrared": "2T2u"}}, "ground_state": {"method": "r²SCAN", "program": "our DFT code", "energy_above_hull_meV_per_atom": 95, "magnetic_order": "none"}, "repeats": [{"of": "the Raman spectrum", "report": ["Where the record gives no value, any figure that this repeat has for it isn't a value either.", "The force constants were calculated again, by displacements in VASP with r²SCAN, on the first calculation's structure, with no atom relaxed again. The highest mode lies at 542 cm⁻¹. The lowest lies at 105i."]}], "notes_on_the_results": {"notes": ["There is no first-order Raman line. Weaker scattering by pairs of phonons isn't calculated.", "No strongest line or area counts as a value, since the structure is unstable as calculated.", "An imaginary frequency means that in r²SCAN the crystal would distort along that vibration. Moving the atoms along the vibration at 107i cm⁻¹ would lower the space group to P4mm, R3m or Amm2, or further, depending on how its components are combined.", "An imaginary mode, T1u at 107i cm⁻¹, isn't Raman-active, and so isn't among the lines.", "Its harmonic spectrum, by frozen waves, has a mode of 106i cm⁻¹ at Γ, so the crystal may distort at 0 K, and all of this is for the undistorted structure."]}, "run_times": {"this_property": ["Our DFT code, r²SCAN DFPT Γ-point phonons with their ground state (8 atoms, 1,024 k-points): 1.8 min on 16 vCPUs (AMD EPYC)."]}}